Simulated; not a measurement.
{"formula": "MgTiPt2Bi2", "space_group": "I-42d", "property": "Bader charges", "method": {"name": "r²SCAN, with Bader's analysis of the density", "program": "our DFT code", "known_error": "In our tests on over 100 crystals, our DFT code's and VASP's mean charges of an element differed by 0.01 e in the median, and by about 0.3 e at most, in perchlorates, where our DFT code's match a calculation with all the electrons."}, "notes": ["A Bader charge is not an oxidation state: in a salt it's usually smaller, and in an alloy it also counts how the atoms share the space.", "Our own script averages the atoms' charges, and gives any maximum of the density on a bond between two like atoms of a non-metal or metalloid to those atoms.", "Electrons between the atoms, as in an electride, count as an atom's unless the density has a maximum there.", "The values leave out spin–orbit coupling."], "caution": "The crystal's structure or ground state is in some doubt; see the notes after the results.", "structure": {"cell": {"a": 6.382, "c": 12.836}, "sites": [["Mg", "4a", 0, 0, 0], ["Ti", "4b", 0, 0, 0.5], ["Pt", "8d", 0.2745, 0.25, 0.125], ["Bi", "8c", 0, 0, 0.2423]], "relaxed_in": "r²SCAN", "starting_structure": "a calculated one from the Open Quantum Materials Database"}, "values": {"mean_charges_e": {"Mg": 1.62, "Ti": 1.52, "Pt": -1.64, "Bi": 0.07}, "mean_basin_volumes_Å3": {"Mg": 6.5, "Ti": 11.7, "Pt": 28.4, "Bi": 27.9}}, "ground_state": {"method": "r²SCAN", "program": "our DFT code", "energy_above_hull_meV_per_atom": 4, "magnetic_order": "none"}, "notes_on_the_results": {"notes": ["The remaining notes are on the crystal's structure and ground state.", "The ground state's bands, in r²SCAN, touch or overlap only slightly, and that functional can close a real gap."]}, "run_times": {"this_property": ["Our DFT code, r²SCAN single point with Bader charges (12 atoms, 147 k-points): 25 s on 4 vCPUs (AMD EPYC)."]}}